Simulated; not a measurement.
{"formula": "MgFeCo", "space_group": "Imma", "property": "magnetocrystalline anisotropy and orbital moments", "method": {"name": "r²SCAN with spin–orbit coupling, in the projected form, by second variation, summed by tetrahedra, without the spins' canting", "program": "dft", "known_error": "On 20 ferromagnetic metals in our tests, given their measured structures and orders, it had the measured easy direction for 16 and the anisotropy constant within a factor of two for 10, but another order can reverse its sign. r²SCAN has no unique form for spins that can tilt. On 60 random magnets with small cells, in the DFT code but with smearing, older PAW data and coarser k-meshes, the spin–orbit part in its multicollinear form, which we trust less, differed from the projected form's by a median of 21%, and had the other sign for 6."}, "notes": ["The anisotropy field is 2K/M, the magnetic hardness is √(K/μ₀M²), and the bound on the energy product is for a coercivity as large as that field.", "The anisotropy is for 0 K, and includes the dipolar energy. We haven't tested the orbital moments against measurements.", "The remaining notes are on the crystal's structure and ground state.", "r²SCAN puts the magnetic metals Cr, Fe and Co too low in energy beside many of their compounds, so one that has been made can seem unstable, most of all where that element is among its competing phases.", "r²SCAN can give a metal moments that are too large, or that the real one lacks, and can choose the wrong order."], "values": {"anisotropy_constant_MJ_per_m3": 0.4, "anisotropy_energy_meV_per_magnetic_atom": 0.052, "easy_axis": "a", "hard_axis": "b", "direction_is_clear_of_the_k_point_error": true, "anisotropy_field_T": 0.87, "magnetic_hardness_parameter": 0.61, "bound_on_the_energy_product_kJ_per_m3": 269, "spin_magnetisation_T": 1.16, "orbital_moments_μB": {"spins along a": {"Fe": 0.06, "Co": 0.084}, "spins along c": {"Fe": 0.059, "Co": 0.081}}}, "structure": {"cell": {"a": 4.975, "b": 4.897, "c": 6.846}, "sites": [["Mg", "4e", 0, 0.25, 0.6289], ["Fe", "4c", 0.25, 0.25, 0.25], ["Co", "4a", 0, 0, 0]], "relaxed_in": "r²SCAN", "starting_structure": "a calculated one from the Alexandria database"}, "ground_state": {"method": "r²SCAN", "program": "dft", "energy_above_hull_meV_per_atom": 192, "magnetic_order": "ferromagnetic"}, "notes_on_the_results": {"notes": ["Spin–orbit coupling is added to the collinear state by second variation. In r²SCAN the spin moments within atomic spheres are Mg −0.13, Fe 2.81, Co 1.82 μB. The magnetic atoms are taken to be those of Fe and Co.", "The easiest direction is a. Spins along c cost 0.052 meV per magnetic atom more, and along b, the hardest, 0.199. The barrier between the first two is K = 0.40 MJ/m³, to within about 0.02 from the k-points and how they are summed.", "In meV per magnetic atom, the energy along c less that along a is made of +0.0381 from spin–orbit coupling in second variation with smearing, +0.0005 from removing the smearing and +0.0136 from the dipolar fields between the atoms (without a sample's shape). Half the change in each element's spin–orbit energy is Mg +0.0001, Fe −0.0295, Co +0.0675. That splits what two elements cause together equally between them, and would add up to the first part if second order were exact.", "Orbital moments are means over a site's atoms, projected on orthogonalised (Löwdin) atomic orbitals, in second variation, and positive where parallel to the atom's spin.", "The dipolar part is summed over the spin density of the run without spin–orbit coupling. It leaves out each atom's field on itself, taking an atom to be all the points that lie nearest to it. With touching spheres as the atoms, it would be +0.0130 meV per magnetic atom, in place of +0.0136.", "In its projected form, r²SCAN sees the spin density only along the direction that is being tested, so a tilt of the spins away from that direction has no exchange field. Symmetry lets the spins cant when they lie along some of these directions. The projected form leaves out the energy of that canting, which can exceed the whole anisotropy, and reverse its sign.", "The finest k-mesh has 4,096 points. The directions' energies are summed on it by tetrahedra, which have no smearing but converge more slowly with the k-mesh. The density, the spin and orbital moments and the elements' shares have a Gaussian smearing of 0.1 eV. The PAW data and the cutoff, of 561 eV, are the defaults of the DFT code."]}, "run_times": {"this_property": ["r²SCAN single point (6 atoms, 8×8×8 k-mesh, spin-polarised): 33 s on 4 vCPUs (Intel Xeon).", "NumPy and SciPy, dipolar sum over the spin density: 4 s on 4 vCPUs (Intel Xeon).", "r²SCAN single point with force-theorem magnetic anisotropy, continued from the converged state (6 atoms, 8×8×8 k-mesh, 16×16×16 k-mesh for the non-self-consistent bands, spin-polarised): 4.8 min on 4 vCPUs (Intel Xeon).", "Together these used 22 vCPU-minutes."]}}